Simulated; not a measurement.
{"formula": "VOF3", "space_group": "P2_1/c", "property": "large polarons", "method": {"name": "r²SCAN+rVV10, by Fröhlich's model and Feynman's solution of it, from the band masses, the Born charges and the vibrations at Γ, with the response to a field in r²SCAN", "program": "dft", "known_error": "In our tests on six simple semiconductors and halides, the electrons' coupling lay within 20% of the value that follows from measurements in five (listed by Devreese, arXiv:cond-mat/0004497) and was half of it in CuCl (whose measured phonon we took from memory), and holes, edges of d or f bands and compounds of Pb, Bi or Po weren't tested."}, "notes": ["Masses are in electron masses, at the polar phonons' energy from each band edge, and α is the Fröhlich coupling. The model leaves out short-range forces, which can trap a carrier whatever its α.", "Here k is in the reciprocal vectors of the cell that is given.", "The remaining notes are on the crystal's structure and ground state.", "In our tests on thirteen oxides of pentavalent V, the gap in r²SCAN was from 13% narrower than the measured one to 30% wider, and more often wider."], "values": {"electron_frohlich_coupling": 13.5, "electron_polaron_binding_meV": null, "electron_polaron_mass_m_e": null, "hole_frohlich_coupling": null, "hole_polaron_binding_meV": null, "hole_polaron_mass_m_e": null, "mean_longitudinal_polar_phonon_meV": 51}, "structure": {"cell": {"a": 5.484, "b": 4.991, "c": 9.255, "beta": 91.19}, "sites": [["V", "4e", 0.1745, 0.0836, 0.3758], ["O", "4e", 0.3029, 0.1664, 0.9406], ["F", "4e", 0.0478, 0.2066, 0.2102], ["F", "4e", 0.1537, 0.6365, 0.0458], ["F", "4e", 0.4105, 0.6105, 0.8146]], "relaxed_in": "r²SCAN+rVV10", "starting_structure": "a measured one from the Crystallography Open Database"}, "ground_state": {"method": "r²SCAN+rVV10", "program": "dft", "energy_above_hull_meV_per_atom": 0, "magnetic_order": "none"}, "notes_on_the_results": {"notes": ["ε∞ is 2.62 and ε₀ is 4.80, and 1/ε∞ − 1/ε₀, as a mean over directions, is 0.169. The longitudinal polar modes that screen most lie between 15 and 99 meV. One mean stands for them only roughly.", "Electrons, at the zone-boundary point k = (0.5, 0, 0): the conductivity mass is 16, and α uses ⟨√m⟩² = 20. Summed over the polar modes, α is 13.47, and with a mean phonon of 50 meV the length √(ħ/2mω) is 1.9 Å. The polaron is bound by 1110 meV, and its mass is 16000. With the band's anisotropy, the coupling is taken to add to the polaron's mass as α = 15.91 would in a round band. By direction and band, the masses run from about 7.9 to 60 or more, so one mass stands for them only roughly. The polaron's binding and mass count as no value, since so strongly coupled a carrier may well trap itself and hop, which a large polaron's model doesn't describe.", "Holes, at a point near k = (0.5, 0.39, 0): the conductivity mass is 13, and α uses ⟨√m⟩² = 14. Summed over the polar modes, α is 11.13, and with a mean phonon of 51 meV the length √(ħ/2mω) is 2.3 Å. The polaron is bound by 810 meV, and its mass is 2900. The polaron's binding and mass are unsure, since so strongly coupled a carrier may well trap itself and hop, which a large polaron's model doesn't describe. None of these numbers for the holes counts as a value, since in r²SCAN+rVV10 another valley at a point near k = (0.14, 0, −0.26), or a flat stretch of the band, lies within 0.05 eV of their edge, and the model leaves that out."]}, "run_times": {"this_property": ["r²SCAN+rVV10 finite-difference Γ-point phonons with their ground state (20 atoms, 36 k-points): 19 min on 16 vCPUs (AMD EPYC).", "r²SCAN DFPT permittivity and Born charges with their ground state (20 atoms, 36 k-points): 81 s on 16 vCPUs (AMD EPYC).", "r²SCAN+rVV10 single point with band energies, 4 runs (20 atoms, 36 k-points): from 6 s (bands at 20 k-points) to 19 s (bands at 197 k-points) on 16 vCPUs (AMD EPYC), summing to 44 s.", "r²SCAN+rVV10 single point with band energies, 2 runs (20 atoms, 36 k-points, bands at 1 k-point): 12 to 19 s each on 4 vCPUs (AMD EPYC).", "Together these used 5.6 vCPU-hours."]}}